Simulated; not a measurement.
{"material": "amorphous SiO₂/largely crystalline HfO₂ with an oxide layer of 75% Nb and 25% Th", "family": "dipole layers between amorphous silica and largely crystalline hafnia", "design": {"dopant": "Nb", "codopant": "Th", "share": 25}, "added_cations_1e14_per_cm2": {"Nb": 5.44, "Th": 1.81}, "method": "Learned potentials made this structure. NEP89 quenched the two films, and PET-MAD relaxed them, and then, with every mass set to 25 u, melted the middle of the stack at 5000 K, held it at 3200 K for 4.5 ps, cooled it to 1400 K in 9 ps and then to 100 K, and relaxed it. r²SCAN at 500 eV (PAW, Γ point, dipole correction) then relaxed it for up to 12 steps, towards 0.12 eV/Å. Atoms tagged 0 stayed where the potentials put them, and those tagged 2 moved as one body. The undoped stacks' and crystalline oxides' values were calculated beforehand in the DFT code, with the same PAW files. A threshold shift is the vacuum step of a blank, which is the same stack with a layer of HfO₂, less this stack's.", "check_against_measurements": "This method missed its check: for six elements, differences between mean shifts were 0.32 V off, where 0.25 was allowed and predicting no change gives 0.44. That supports a large change's direction, and not its size. The other quantities are unchecked. No measured shift was compared for Nb. No measured shift was compared for Th.", "limits": "There is no silicon channel, gate metal or fixed charge, and the layer was put at the interface by hand. The potentials have no explicit long-range electrostatics. PET-MAD's energies favour large dipoles more than r²SCAN's do, so it probably exaggerates differences between layers. The slab's free faces can set its gap. The melt's height is fixed by an assumed volume for each oxide, which the added thickness mostly repeats.", "note": "This is one small glass. Its step scatters from glass to glass by 0.6 to 1.2 V, depending on the layer, so only the mean of many is a prediction. A state's shares are as the DFT code divides it among the atoms, and another division would give other shares.", "zero_of_the_shifts": "The blank only adds HfO₂ to HfO₂, which should shift nothing, yet its vacuum step lies 0.26 ± 0.05 V from that of the stack with no layer, for an unknown cause. So the zero of these shifts is unsure by about that much, and those from the blank were mostly more negative than the measured ones. This layer's mean shift is negative from the blank and positive from the stack with no layer, so the calculation doesn't show which way it moves a threshold.", "threshold_shift_of_all_cells_V": {"mean": -0.131, "standard_error": 0.058, "cells": 126, "mean_from_the_stack_with_no_layer": 0.15}, "r2SCAN": {"vacuum_step_hafnia_less_silica_eV": -1.217, "slab_gap_eV": 3.481, "highest_filled_state_shares": {"O": 0.95, "Si": 0.0, "Hf": 0.05, "Nb": 0.0, "Th": 0.0}, "lowest_empty_state_shares": {"O": 0.3, "Si": 0.0, "Hf": 0.03, "Nb": 0.66, "Th": 0.01}, "threshold_shift_V": -0.637, "largest_force_left_eV_per_angstrom": 0.114, "dopants": {"Nb": {"effective_coordination_number": 4.79, "oxygen_bond_angstrom": 1.926, "share_of_its_oxygens_on_Si": 0.25, "share_of_its_oxygens_on_Hf": 0.38}, "Th": {"effective_coordination_number": 5.59, "oxygen_bond_angstrom": 2.343, "share_of_its_oxygens_on_Si": 0.38, "share_of_its_oxygens_on_Hf": 0.38}}, "Si_O_Si_bridges": 42, "oxygens_on_one_Si": 12, "O_O_bonds": 0}, "structure_from_the_learned_potentials": {"cell_angstrom": [10.5, 10.5, 30.0], "elements": "O O O O O O O O O O Si O O Si O Si O Si Si Si O O Si O Si Si O O O O O O O O O Si Si Si Si O O O O Si Si Si Si O O O O O O Si O Si Si Si O Si Si O O O Si O O O O O O O Hf O O Hf O O O Hf Hf O Hf O Hf Hf Hf Hf O Hf O O Hf O O O Hf Hf Hf O O O O O O O O O O O O Hf Hf O Hf Hf O O O Hf O O Hf O O O O O Hf O O O O O O Hf O O Hf O O O O Hf Nb O O O Nb Nb O O O O O O O O Th Nb O O O O Nb O O Th O O Nb", "tags": "000000101001100110010111001110000001011111110011010100101011101010111111111211222211112211212122112222211112221211221211111121212122122122112222111111111111111111111111111", "positions_angstrom": [[5.554, 1.892, 6.35], [6.562, 4.452, 5.842], [10.26, 9.547, 7.788], [0.335, 1.472, 8.906], [4.855, 10.169, 7.715], [3.696, 0.195, 5.374], [9.532, 3.954, 11.842], [0.95, 10.071, 5.461], [0.723, 8.801, 12.751], [6.982, 8.707, 7.816], [5.445, 3.518, 6.644], [5.14, 9.085, 12.777], [4.083, 1.99, 12.323], [2.313, 3.588, 6.278], [0.058, 5.784, 8.053], [3.36, 7.142, 9.477], [0.654, 4.318, 16.031], [0.138, 5.9, 6.439], [1.889, 1.726, 8.51], [1.836, 8.045, 15.842], [4.656, 7.613, 8.62], [1.849, 7.695, 9.013], [10.325, 7.723, 13.553], [7.949, 3.743, 9.791], [2.177, 0.62, 5.834], [10.296, 10.442, 9.116], [6.948, 4.227, 12.228], [3.614, 10.22, 10.927], [7.754, 1.837, 11.566], [8.821, 9.131, 5.757], [3.919, 3.954, 6.186], [5.776, 3.847, 8.234], [0.394, 7.495, 6.089], [2.238, 0.575, 7.442], [6.264, 9.827, 5.574], [4.6, 9.025, 11.266], [7.304, 8.705, 6.202], [3.093, 1.181, 11.358], [1.182, 6.179, 9.186], [10.474, 6.198, 13.033], [8.79, 0.126, 9.745], [6.228, 5.675, 10.219], [3.78, 7.63, 10.983], [1.034, 2.78, 15.726], [7.601, 5.665, 6.284], [6.919, 4.729, 9.038], [8.444, 0.41, 11.304], [0.436, 7.617, 15.062], [7.612, 5.646, 7.907], [6.195, 6.736, 12.9], [9.173, 5.46, 5.838], [9.768, 0.418, 12.226], [2.057, 3.175, 7.826], [10.387, 9.056, 6.245], [0.675, 9.783, 10.316], [5.102, 0.3, 6.23], [6.848, 5.791, 11.745], [5.566, 8.991, 8.58], [2.76, 5.592, 9.349], [0.664, 10.185, 11.896], [8.066, 3.388, 11.38], [7.103, 7.134, 5.747], [2.855, 9.64, 18.678], [1.957, 2.213, 5.412], [9.827, 5.553, 11.697], [1.336, 4.87, 5.928], [5.786, 9.252, 10.149], [8.391, 6.294, 11.463], [1.769, 0.793, 12.242], [0.376, 5.88, 10.536], [2.729, 1.825, 9.9], [7.533, 9.752, 11.925], [1.351, 3.01, 19.191], [3.284, 1.616, 18.849], [10.11, 9.406, 18.943], [1.35, 7.235, 23.094], [4.972, 8.817, 17.291], [8.153, 8.264, 17.033], [8.349, 5.869, 24.569], [10.1, 4.57, 24.198], [4.852, 1.986, 23.097], [4.852, 5.866, 24.566], [10.118, 5.553, 20.498], [8.325, 9.678, 20.711], [8.383, 2.984, 19.315], [8.363, 8.252, 19.226], [6.598, 9.819, 24.196], [6.602, 4.573, 24.196], [6.164, 8.01, 15.129], [6.621, 0.401, 20.455], [6.598, 8.346, 22.804], [3.262, 7.12, 19.106], [1.349, 1.984, 23.098], [1.338, 4.44, 20.73], [1.348, 8.675, 24.619], [8.348, 0.617, 24.573], [2.892, 0.493, 17.058], [10.087, 0.292, 20.489], [10.098, 9.82, 24.197], [3.1, 3.096, 22.812], [10.1, 3.096, 22.81], [8.346, 8.676, 24.616], [4.853, 3.426, 24.623], [4.843, 6.938, 21.008], [1.352, 6.973, 20.896], [4.819, 9.633, 20.46], [7.876, 0.502, 16.856], [4.846, 0.617, 24.568], [10.1, 8.346, 22.806], [3.1, 8.347, 22.806], [10.222, 4.279, 18.781], [8.349, 7.234, 23.091], [3.133, 5.556, 20.504], [1.376, 9.705, 20.741], [4.849, 7.235, 23.092], [3.101, 4.57, 24.199], [4.853, 4.426, 20.691], [1.35, 5.865, 24.567], [1.465, 1.751, 20.85], [6.582, 5.666, 20.536], [10.117, 6.94, 18.99], [7.89, 5.2, 15.556], [1.31, 8.23, 19.244], [7.13, 10.143, 14.715], [8.35, 3.427, 24.623], [6.777, 9.625, 18.74], [10.097, 5.817, 22.611], [4.454, 0.883, 16.009], [8.35, 1.984, 23.098], [4.82, 1.671, 20.921], [1.349, 3.424, 24.626], [3.092, 0.568, 22.612], [8.396, 4.427, 20.727], [3.1, 5.819, 22.612], [10.095, 0.568, 22.613], [3.082, 0.373, 20.487], [4.849, 8.674, 24.62], [6.597, 0.568, 22.612], [4.874, 3.065, 19.108], [8.056, 5.844, 17.997], [1.346, 0.616, 24.571], [6.601, 5.818, 22.609], [6.602, 3.097, 22.809], [3.098, 9.822, 24.197], [8.3, 1.946, 15.8], [6.986, 2.415, 14.664], [4.592, 4.867, 14.194], [8.225, 3.212, 17.18], [4.824, 6.565, 14.793], [6.744, 4.843, 16.96], [6.375, 7.196, 19.135], [8.332, 6.969, 20.899], [6.563, 4.3, 18.98], [8.32, 1.687, 20.972], [10.051, 1.77, 19.118], [1.46, 2.037, 17.157], [8.764, 8.078, 13.69], [2.36, 2.571, 14.845], [4.584, 2.526, 14.45], [6.772, 9.362, 16.613], [3.064, 4.173, 18.912], [5.344, 3.441, 17.0], [1.994, 9.63, 15.926], [10.125, 2.06, 15.205], [6.977, 8.792, 13.443], [3.114, 7.334, 15.066], [1.424, 7.404, 17.264], [9.877, 5.919, 16.768], [5.283, 6.075, 16.512], [6.627, 1.829, 19.074], [4.804, 8.256, 19.12]]}, "structure_after_r2SCAN": {"cell_angstrom": [10.5, 10.5, 30.0], "elements": "O O O O O O O O O O Si O O Si O Si O Si Si Si O O Si O Si Si O O O O O O O O O Si Si Si Si O O O O Si Si Si Si O O O O O O Si O Si Si Si O Si Si O O O Si O O O O O O O Hf O O Hf O O O Hf Hf O Hf O Hf Hf Hf Hf O Hf O O Hf O O O Hf Hf Hf O O O O O O O O O O O O Hf Hf O Hf Hf O O O Hf O O Hf O O O O O Hf O O O O O O Hf O O Hf O O O O Hf Nb O O O Nb Nb O O O O O O O O Th Nb O O O O Nb O O Th O O Nb", "tags": "000000101001100110010111001110000001011111110011010100101011101010111111111211222211112211212122112222211112221211221211111121212122122122112222111111111111111111111111111", "positions_angstrom": [[5.554, 1.892, 6.35], [6.562, 4.452, 5.842], [10.26, 9.547, 7.788], [0.335, 1.472, 8.906], [4.855, 10.169, 7.715], [3.696, 0.195, 5.374], [9.563, 3.83, 11.826], [0.95, 10.071, 5.461], [0.827, 8.747, 12.681], [6.982, 8.707, 7.816], [5.445, 3.518, 6.644], [5.212, 8.974, 12.778], [4.175, 1.859, 12.28], [2.313, 3.588, 6.278], [0.058, 5.784, 8.053], [3.382, 7.096, 9.48], [0.864, 4.107, 15.838], [0.138, 5.9, 6.439], [1.889, 1.726, 8.51], [2.022, 7.903, 15.713], [4.656, 7.613, 8.62], [1.847, 7.652, 9.098], [10.45, 7.64, 13.467], [7.952, 3.716, 9.765], [2.177, 0.62, 5.834], [10.296, 10.442, 9.116], [6.982, 4.148, 12.194], [3.523, 10.075, 11.02], [7.753, 1.762, 11.525], [8.821, 9.131, 5.757], [3.919, 3.954, 6.186], [5.776, 3.847, 8.234], [0.394, 7.495, 6.089], [2.238, 0.575, 7.442], [6.264, 9.827, 5.574], [4.604, 8.941, 11.288], [7.304, 8.705, 6.202], [3.11, 1.106, 11.35], [1.221, 6.115, 9.17], [10.57, 6.102, 12.966], [8.79, 0.1, 9.722], [6.251, 5.663, 10.222], [3.842, 7.515, 10.993], [1.229, 2.553, 15.614], [7.601, 5.665, 6.284], [6.919, 4.729, 9.038], [8.453, 0.337, 11.285], [0.605, 7.501, 14.953], [7.612, 5.646, 7.907], [6.301, 6.647, 12.88], [9.173, 5.46, 5.838], [9.762, 0.327, 12.229], [2.057, 3.175, 7.826], [10.387, 9.056, 6.245], [0.682, 9.777, 10.295], [5.102, 0.3, 6.23], [6.925, 5.709, 11.717], [5.566, 8.991, 8.58], [2.809, 5.548, 9.258], [0.689, 10.158, 11.874], [8.089, 3.305, 11.34], [7.103, 7.134, 5.747], [3.047, 9.463, 18.528], [1.957, 2.213, 5.412], [9.898, 5.42, 11.664], [1.336, 4.87, 5.928], [5.747, 9.27, 10.149], [8.472, 6.177, 11.418], [1.741, 0.824, 12.21], [0.46, 5.686, 10.508], [2.772, 1.741, 9.877], [7.552, 9.654, 11.862], [1.581, 2.801, 19.071], [3.501, 1.428, 18.716], [10.346, 9.208, 18.819], [1.591, 7.0, 22.952], [5.202, 8.639, 17.212], [8.392, 8.032, 16.935], [8.59, 5.635, 24.428], [10.341, 4.335, 24.057], [5.093, 1.751, 22.955], [5.093, 5.632, 24.424], [10.356, 5.335, 20.351], [8.57, 9.46, 20.606], [8.614, 2.766, 19.149], [8.618, 8.05, 19.123], [6.839, 9.584, 24.054], [6.843, 4.339, 24.055], [6.387, 7.825, 15.093], [6.858, 0.192, 20.322], [6.839, 8.111, 22.662], [3.489, 6.916, 18.979], [1.59, 1.749, 22.956], [1.57, 4.216, 20.606], [1.589, 8.44, 24.477], [8.588, 0.382, 24.431], [3.087, 0.338, 16.915], [10.325, 0.078, 20.359], [10.338, 9.586, 24.055], [3.342, 2.861, 22.67], [10.341, 2.861, 22.669], [8.588, 8.441, 24.474], [5.094, 3.192, 24.481], [5.081, 6.713, 20.865], [1.588, 6.746, 20.756], [5.039, 9.415, 20.319], [8.157, 0.263, 16.796], [5.087, 0.382, 24.427], [10.341, 8.111, 22.665], [3.34, 8.113, 22.665], [10.47, 4.076, 18.63], [8.59, 6.999, 22.95], [3.366, 5.338, 20.364], [1.615, 9.476, 20.624], [5.09, 7.0, 22.95], [3.342, 4.335, 24.057], [5.088, 4.204, 20.558], [1.591, 5.631, 24.425], [1.7, 1.526, 20.722], [6.824, 5.437, 20.387], [10.352, 6.734, 18.855], [8.082, 5.033, 15.42], [1.546, 8.027, 19.111], [7.264, 10.009, 14.677], [8.591, 3.192, 24.481], [7.025, 9.413, 18.646], [10.338, 5.583, 22.469], [4.695, 0.699, 15.947], [8.591, 1.749, 22.956], [5.054, 1.45, 20.776], [1.59, 3.189, 24.484], [3.333, 0.334, 22.47], [8.628, 4.208, 20.565], [3.341, 5.584, 22.47], [10.336, 0.333, 22.471], [3.305, 0.155, 20.341], [5.09, 8.44, 24.478], [6.838, 0.334, 22.47], [5.099, 2.848, 18.98], [8.306, 5.569, 17.881], [1.588, 0.381, 24.429], [6.842, 5.584, 22.467], [6.843, 2.862, 22.667], [3.339, 9.587, 24.055], [8.519, 1.674, 15.653], [7.215, 2.22, 14.537], [4.791, 4.706, 14.166], [8.448, 2.973, 17.008], [5.015, 6.4, 14.753], [6.964, 4.632, 16.825], [6.628, 6.976, 19.008], [8.577, 6.745, 20.764], [6.77, 4.078, 18.831], [8.545, 1.473, 20.824], [10.284, 1.568, 19.01], [1.625, 1.861, 17.076], [8.893, 8.009, 13.594], [2.592, 2.253, 14.809], [4.81, 2.364, 14.394], [7.018, 9.161, 16.556], [3.294, 3.979, 18.777], [5.57, 3.234, 16.844], [2.207, 9.482, 15.769], [10.343, 1.811, 15.084], [7.074, 8.669, 13.387], [3.295, 7.165, 14.974], [1.63, 7.242, 17.129], [10.1, 5.702, 16.635], [5.493, 5.889, 16.468], [6.854, 1.612, 18.93], [5.045, 8.026, 19.003]]}, "run_times": ["melt and quench of 2 cells with the learned potential PET-MAD, 64 runs (171 atoms): 2,318 to 5,538 s each on 4 vCPUs (AMD EPYC, Intel Xeon).", "r²SCAN relaxation, 128 runs (171 atoms): 137 to 704 s each on 16 vCPUs (AMD EPYC, Intel Xeon).", "HSE06 single point, 4 runs (171 atoms): 494 to 1,164 s each on 16 vCPUs (AMD EPYC, Intel Xeon)."]}